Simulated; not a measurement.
{"formula": "In6WO12", "space_group": "R-3", "property": "Seebeck coefficient against doping and temperature", "of": {"carriers": "electrons"}, "method": {"name": "Boltzmann equation at a constant relaxation time, on r²SCAN's bands with spin–orbit coupling", "program": "The DFT code and BoltzTraP2 26.3.1", "known_error": "In our only tests with gaps over 1 eV in r²SCAN, on three oxides and TiCoSb, whose gaps reach 2.2 eV, it fell short of all 14 measured coefficients, typically by a third."}, "notes": ["BoltzTraP2 interpolated the bands from 76 k-points that symmetry leaves distinct, and misses further points near the edges by about 5 meV.", "Each mass is that of one parabolic band with as many electrons and the same conductivity or Seebeck coefficient.", "The values without an axis are for grains of all orientations side by side.", "While one sign of carrier conducts, the coefficient depends on how the relaxation time changes with energy, and not on its length. The second set of values has scattering in proportion to the density of states, which in doped crystals missed measurements by more, nearly always falling short, and sometimes had the wrong sign.", "The highest power factor is sought among the dopings of 10¹⁷ to 10²¹ per cm³ that give the coefficient the carriers' own sign, and leave the Fermi level within 0.5 eV of the gap.", "Doping only moves the Fermi level in the static crystal's bands, which is crude at 10²¹ per cm³. Phonon drag and polarons are left out, and whether the crystal can be so doped or so heated isn't calculated.", "The remaining notes are on the crystal's structure and ground state.", "The gap in r²SCAN is typically 20 to 30% too narrow, by our tests."], "caution": "Some of these results are doubtful; see the notes after them.", "values": {"net_doping_per_cm3": [1e+18, 1e+19, 1e+20, 1e+21], "seebeck_coefficient_microvolt_per_K": {"300 K": [-327, -147, -39, null], "600 K": [-418, -226, -74, null], "900 K": [-471, -277, -108, null]}, "seebeck_coefficient_with_scattering_by_density_of_states_microvolt_per_K": {"300 K": [-277, -107, -20, null], "600 K": [-366, -179, -39, null], "900 K": [-418, -225, -61, null]}, "seebeck_coefficient_by_axis_microvolt_per_K": {"a": {"300 K": [-327, -147, -40, null], "600 K": [-418, -227, -76, null], "900 K": [-473, -278, -110, null]}, "c": {"300 K": [-326, -146, -38, null], "600 K": [-416, -224, -71, null], "900 K": [-468, -274, -104, null]}}, "conductivity_over_relaxation_time_1e18_per_ohm_m_s": {"300 K": [0.1, 0.98, 8.8, null], "600 K": [0.096, 0.94, 8.5, null], "900 K": [0.089, 0.88, 7.5, null]}, "conductivity_over_relaxation_time_by_axis_1e18_per_ohm_m_s": {"a": {"300 K": [0.1, 0.99, 9.0, null], "600 K": [0.097, 0.96, 8.7, null], "900 K": [0.091, 0.89, 7.7, null]}, "c": {"300 K": [0.099, 0.97, 8.4, null], "600 K": [0.094, 0.92, 8.0, null], "900 K": [0.086, 0.85, 7.1, null]}}, "fermi_level_above_the_conduction_band_bottom_eV": {"300 K": [-0.03, 0.05, 0.26, null], "600 K": [-0.12, 0.01, 0.25, null], "900 K": [-0.23, -0.04, 0.22, null]}, "conductivity_mass_in_electron_masses": {"300 K": [0.28, 0.29, 0.32, null], "600 K": [0.29, 0.3, 0.33, null], "900 K": [0.32, 0.32, 0.37, null]}, "seebeck_mass_in_electron_masses": {"300 K": [0.27, 0.27, 0.28, null], "600 K": [0.28, 0.28, 0.28, null], "900 K": [0.28, 0.28, 0.28, null]}, "highest_power_factor_over_relaxation_time_1e10_W_per_m_K2_s": {"300 K": 2.1, "600 K": 5.8, "900 K": 9.6}, "doping_at_that_power_factor_per_cm3": {"300 K": 1e+19, "600 K": 3e+19, "900 K": 5e+19}, "seebeck_coefficient_at_that_power_factor_microvolt_per_K": {"300 K": -129, "600 K": -137, "900 K": -152}, "gap_of_these_bands_eV": 2.71}, "structure": {"cell": {"a": 9.518, "c": 8.95}, "sites": [["In", "18f", 0.0331, 0.2493, 0.6442], ["W", "3a", 0, 0, 0], ["O", "18f", 0.0167, 0.1766, 0.8813], ["O", "18f", 0.0193, 0.2186, 0.3945]], "relaxed_in": "r²SCAN", "starting_structure": "a measured one from the Crystallography Open Database"}, "ground_state": {"method": "r²SCAN", "program": "dft", "energy_above_hull_meV_per_atom": 7, "magnetic_order": "none"}, "notes_on_the_results": {"notes": ["The bands have a gap of 2.71 eV, against a gap of 2.71 eV without spin–orbit coupling.", "Within 0.3 eV of their bottom, the conduction bands have minima at Γ (one valley).", "A null Seebeck coefficient at one doping is where the Fermi level would lie over 0.5 eV beyond the gap, which wasn't calculated."]}, "run_times": {"this_property": ["r²SCAN+SOC single point with band energies, 3 runs (19 atoms, 54 k-points): from 37 s (bands at 19 k-points) to 76 s (bands at 65 k-points) on 16 vCPUs (AMD EPYC), summing to 2.7 min.", "BoltzTraP2, band interpolation and Boltzmann transport (19 atoms, 17 bands, 76 irreducible k-points): 5 s on 4 vCPUs (Intel Xeon).", "BoltzTraP2, band interpolation and search for valleys (19 atoms, 17 bands, 76 irreducible k-points): 3 s on 4 vCPUs (Intel Xeon).", "Together these used 43 vCPU-minutes."]}}